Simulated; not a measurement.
{"title": "A matched pair for the selective deposition of HfO₂: HfCp(OMe)₃, with BuSH as the inhibitor, on W(110) and on SiO₂", "precursor": "HfCp(OMe)₃ [(cyclopentadienyl)trimethoxohafnium]", "inhibitor": "BuSH [butanethiol]", "co-reactant": "H₂O [water]", "series": ["Selective deposition: each precursor, after BuSH [butanethiol], on two surfaces. The first is bare W(110), and the second is amorphous SiO₂ with 4.1 OH per nm²", "Selective deposition: HfCp(OMe)₃ [(cyclopentadienyl)trimethoxohafnium], after each inhibitor, on two surfaces. The first is bare W(110), and the second is amorphous SiO₂ with 4.1 OH per nm²"], "method": "Plane-wave PAW DFT, on periodic slabs. Learned potentials quenched any glass and proposed the poses and paths, and r²SCAN+rVV10 refined the lowest, so it gives the structures, bond lengths and charges. The other functionals' energies are single points on those structures, with hybrids only where the slab has a gap. A lower pose or path may exist, and only a few sorts of first reaction were searched. On a layer those were up to three sorts at what is left of the surface, and one attack on the inhibitor.", "known_errors": "Such calculations failed our test of whether they predict a measured selectivity. A kinetic rule, which we fixed beforehand, turned their energies into a call of growth on one surface, on the other, or with no selectivity. It was right for 22 of 50 published cases (44%), where always saying “no selectivity” is right for 25. Of the 25 selective cases it got 6 and had 3 backwards, and it called 9 of the other 25 selective. Where all the functionals agreed it was right for 19 of 38. On 24 further cases it got 11, as does that same guess. This tests the slabs, the energies and that rule together, and says nothing of any one energy's accuracy. The simpler comparisons of rates that are given here weren't tested themselves, and neither they nor the methods' agreement should be read as a forecast of whether or where a film grows. Each surface is one small, ideal patch, which is taken to stay as it is. A rate is that of the most reactive site that was found, however scarce, so a face with few such sites can seem as reactive as one with many. Steps, grain boundaries, dirt, later reactions, the precursor's decomposition in the gas and the growth of nuclei are left out, so a ratio of first steps' rates isn't a film's selectivity. This method's transition states missed our check against measurements: r²SCAN+rVV10 put 18 of 19, mostly of small molecules on silicon and metals, lower against the gas than experiments do, and was off by 0.38 eV on average (76% of their mean size, or 3.7 decades in a rate at 250 °C), and rev-vdW-DF2 by 0.30 eV (59%). A second check judged r²SCAN+rVV10's mean errors by pass marks that we fixed beforehand. Its measurements are mostly of small molecules, and its desorptions mostly of weakly bound ones, near 200 K. The 55 free-energy barriers to desorption from metals were 22% off, mostly too high, which passes, but is no better than guessing one value for all (rev-vdW-DF2 was 30% off, mostly too low, and misses). Without Au and Ag r²SCAN+rVV10's error is 32%, which would miss. The 31 on bare oxides and graphite were 18% off, which passes (rev-vdW-DF2 was 29% off, and misses). The 20 prefactors of desorption were 1.5 decades off, mostly too high, which only just passes, but is no better than guessing one value for all. The 16 free-energy barriers to a first reaction on metals were 26% off, mostly too low, which misses (rev-vdW-DF2 was 26% off, mostly too low, and misses). The 14 free-energy barriers to a layer's decomposition on metals were 51% off, mostly too high, which misses, and is no better than guessing one value for all (rev-vdW-DF2 was 50% off, and misses). The worst was four times too high, in a perfect layer that left its fragments no free site, and 3 more layers gave no value. The 10 chances that a precursor reacts at a collision were 4.2 decades off, too high in 8, which misses, and is no better than guessing one value for all (rev-vdW-DF2 was 4.0 decades off, too high in 8, and misses). About half of those references are our estimates from the dose that saturates a face, whereas the calculation is for its best site. The 12 chances that H₂ or CH₄ reacts at a collision with a metal were 1.6 decades off, too high in 12, which passes (rev-vdW-DF2 was 1.0 decades off, too high in 10, and passes). The 43 full layers' densities were 27% off, which misses. On metals the outcome was right for 42 of 43 molecules that react on heating, and 18 of 27 that leave whole, which misses. Another 5 of its slowest cases hadn't ended. No rate was checked for a precursor of Mo, Ru or Hf, on a native oxide, or for any precursor on a layer. The SiO₂ slab isn't in its lowest form. The values here count from the slab as it was prepared, unless they say otherwise.", "definitions": "Energies are electronic ones, in eV, with no zero-point term. A binding energy, a top and a reaction energy count from the surface and the molecule apart, and are negative where they lie lower. A reaction's top is its highest saddle, or what stands in for one, and its products may lie higher still. Its barrier is that top above the whole molecule's bound state, as it's given. No barrier was searched between that state and the gas or a path's start, so the desorption barrier is taken as the binding's size. A reaction's values are those of the site where its path was followed, and its product may lie lower at another. A table of the fastest reaction's rates takes each method's own fastest at each temperature. But on a layer each reaction's way in from the gas was followed too, and gives the top where it's the harder step. A layer's loss counts from the intact layer, with any co-reactant apart. It's that of one of the better-held molecules, so a weaker one may go sooner, and the last ones later. A method that has no value for it is given r²SCAN+rVV10's in the fates. Those and the uptakes are a freshly dosed layer's, before any co-reactant. A star marks what is bound to the surface, and ·H a molecule or ligand that has taken up a hydrogen.", "rates": {"about": "Rates are by transition-state theory, from each named method's energies on r²SCAN+rVV10's structures, with a value for each temperature. The spread is the range of the methods' logarithms. rev-vdW-DF2 and optB88-vdW are close kin, so their agreement shows little. Gases are ideal, with their translation, rigid rotation, symmetry number and spin. Calculated vibrations are r²SCAN+rVV10's harmonic ones, of the whole molecule and of the surface's light atoms that it engages. A small imaginary one counts as real, and any under 50 cm⁻¹ is raised to that. Estimated vibrations come from a rule of ours, which turns a gas's rigid motions into soft vibrations and is fitted to calculated ones, so their prefactors are only typical ones. On 919 calculated states, most of them outside that fit, it misses the free energy's thermal part by 12% on average (about 13-fold in a rate at 280 °C), and by far more with bulky ligands, so it's shifted to match a like calculated state where there is one. For a bulky precursor that is bonded or reacting on an insulator's layer, that shift instead comes from fits of ours to how tightly its structure is held, made on about 4,000 calculated states. With each face left out in turn, they miss those states' thermal part by 5% on average (about threefold in a rate at 250 °C). They're less sure in the most crowded states, and at a top that is no saddle. On a conductor's layer the same fits are used, and are less sure, since they were made on insulators. They're corrected there by half of their mean miss on the clean face, for that precursor or else for others. Every site is taken to cover 0.2 nm², to match the calculated one, to ignore its neighbours and to trap each molecule that strikes it while it's empty. Desorption follows from that by detailed balance. “At once” marks a constant over kT/h, about 10¹³ s⁻¹, where this theory fails and no spread is given. A reaction's rate is how fast an unreacted site is converted for good, if that were its only reaction. A product can fall back until its by-product leaves, or until a further step uses it up, which is assumed to take a second. Only the time that a site spends unreacted is counted, so a rate can exceed that step's. A reaction with no barrier, whose product lies below the bound molecule, is taken straight from the gas, with no wait as that molecule, so its rate is an upper limit. A layer's group that leaves as a molecule counts as lost only once it's in the gas. An H atom that splits off an arriving molecule on a metal is assumed not to return. The rate includes the wait for a molecule, so it can't exceed the collisions, and methods that all reach that limit may still differ on the barrier. Tunnelling, other conformers and a weakly bound molecule's free gliding are left out, so the spread isn't the whole error. These are single steps on an ideal face, and not rates of growth.", "celsius": [150, 250, 350], "pressures_Pa": {"precursor": 10, "inhibitor": 100, "co-reactant": 100}}, "surfaces": {"W(110)": {"is": "bare W(110)", "work_function_eV": {"r²SCAN+rVV10": 4.99}}, "SiO₂": {"is": "amorphous SiO₂ with 4.1 OH per nm²", "note": "This is one patch of 1.5 nm² of one glass, whose sites differ from each other and from other patches'. It has strained small rings, and hollows about 5 Å deep.", "slab's_band_edges_from_the_vacuum_eV": {"r²SCAN+rVV10": {"highest_filled": -8.15, "lowest_empty": -1.93}, "HSE06-D3(BJ)": {"highest_filled": -9.09, "lowest_empty": -1.75}}}}, "precursor_on_the_clean_surfaces": {"W(110)": {"cell": "1.13 nm², 64 atoms before the gas, 3×3 k-points and 540 eV", "whole_molecule": {"held_by": "4 bonds between its Hf and the face's W and 3 bonds between its O and the face's W", "shortest_distances_Å": {"its Hf to the face's W": 2.79, "its O to the face's W": 2.05}, "its_most_stretched_bond": "Hf–O, by 14%", "bader_charge_of_the_bound_molecule_e": -0.52, "binding_energy_eV": {"r²SCAN+rVV10": -3.86, "rev-vdW-DF2": -3.3, "optB88-vdW": -3.37, "spread": "0.56 eV (15%)"}, "vibrations": "calculated", "desorption": {"log10_prefactor_per_second_at_250_C": 23.2, "log10_rate_constant_per_second": {"r²SCAN+rVV10": [-21.8, -13.2, -7.4], "rev-vdW-DF2": [-15.2, -7.9, -2.9], "optB88-vdW": [-16.0, -8.5, -3.5], "spread": [6.6, 5.3, 4.5]}}}, "fastest_reaction_by_r²SCAN+rVV10_at_250_C": {"equation": "HfCp(OMe)₃ → HfC₈H₁₂O₃* + H* + H*, in which further bonds part too", "sort": "scission of one of its C–H bonds", "lengths_at_its_top_Å": {"C–H, parting": 1.32}, "bader_charge_of_the_gas's_atoms_at_its_end_e": -2.83, "reaction_energy_eV": {"r²SCAN+rVV10": -6.22, "rev-vdW-DF2": -5.36, "optB88-vdW": -5.14, "spread": "1.08 eV (17%)"}, "vibrations": "calculated and estimated", "log10_prefactor_per_second_at_250_C": 11.9, "notes_on_the_results": {"doubts": ["Bonds other than its own changed too, and the energies include that."]}}, "other_reactions": [{"equation": "HfCp(OMe)₃ → Hf(C₅H₅)(OMe)₂* + OMe*", "r²SCAN+rVV10": {"reaction_energy_eV": -4.01}, "notes_on_the_results": {"doubts": ["At 250 °C its product mostly falls back."]}}, {"equation": "HfCp(OMe)₃ → Hf(OMe)₃* + C₅H₅*", "doubts": ["Some of these results are doubtful; see the notes after them."], "r²SCAN+rVV10": {"reaction_energy_eV": -4.22}, "notes_on_the_results": {"doubts": ["Its reaction energy is that of a lower form of the product, to which no way was calculated."]}}]}, "SiO₂": {"whole_molecule": {"held_by": "2 hydrogen bonds between its O and the face's H", "shortest_distances_Å": {"its O to the face's H": 1.59}, "its_most_stretched_bond": "Hf–O, by 3%", "bader_charge_of_the_bound_molecule_e": 0.09, "binding_energy_eV": {"r²SCAN+rVV10": -1.45, "rev-vdW-DF2": -1.36, "optB88-vdW": -1.67, "HSE06-D3(BJ)": -1.58, "ωB97M-V": -1.44, "spread": "0.31 eV (21%)"}, "vibrations": "calculated", "desorption": {"log10_prefactor_per_second_at_250_C": 22.1, "log10_rate_constant_per_second": {"r²SCAN+rVV10": [6.0, 9.1, 11.1], "rev-vdW-DF2": [7.1, 10.0, 11.9], "optB88-vdW": [3.4, 7.0, 9.4], "HSE06-D3(BJ)": [4.4, 7.8, 10.1], "ωB97M-V": [6.1, 9.2, 11.2], "spread": [3.7, 3.0, 2.5]}}}, "fastest_reaction_by_r²SCAN+rVV10_at_250_C": {"equation": "O–H* + HfCp(OMe)₃ → O–Hf(C₅H₅)(OMe)₂* + MeOH", "sort": "exchange of its OMe with the face's O–H", "lengths_at_its_top_Å": {"O–H, parting": 1.1, "H–O, forming": 1.33, "Hf–O, forming": 2.29}, "reaction_energy_with_the_by_product_in_the_gas_eV": {"r²SCAN+rVV10": -1.13, "rev-vdW-DF2": -1.07, "optB88-vdW": -1.27, "HSE06-D3(BJ)": -1.31, "ωB97M-V": -1.18, "spread": "0.24 eV (21%)"}, "desorption_barrier_of_the_by_product_eV": {"r²SCAN+rVV10": 0.64, "rev-vdW-DF2": 0.51, "optB88-vdW": 0.62, "HSE06-D3(BJ)": 0.51, "ωB97M-V": 0.64, "spread": "0.13 eV (20%)"}, "vibrations": "calculated", "log10_prefactor_per_second_at_250_C": 12.6}, "other_reactions": [{"equation": "O–H* + HfCp(OMe)₃ → O–Hf(OMe)₃* + CpH", "r²SCAN+rVV10": {"reaction_energy_with_the_by_product_in_the_gas_eV": -0.88}}]}}, "inhibitor_on_the_clean_surfaces": {"W(110)": {"cell": "1.13 nm², 64 atoms before the gas, 3×3 k-points and 510 eV", "whole_molecule": {"held_by": "2 bonds between its S and the face's W", "shortest_distances_Å": {"its S to the face's W": 2.42}, "bader_charge_of_the_bound_molecule_e": -0.22, "binding_energy_eV": {"r²SCAN+rVV10": -2.16, "rev-vdW-DF2": -1.87, "optB88-vdW": -1.83, "spread": "0.33 eV (15%)"}, "vibrations": "calculated", "desorption": {"log10_prefactor_per_second_at_250_C": 18.3, "log10_rate_constant_per_second": {"r²SCAN+rVV10": [-6.5, -1.8, 1.4], "rev-vdW-DF2": [-3.0, 1.1, 3.8], "optB88-vdW": [-2.5, 1.5, 4.2], "spread": [4.0, 3.3, 2.8]}}}, "fastest_reaction_by_r²SCAN+rVV10_at_250_C": {"equation": "BuSH → SBu* + H*, by S–H scission", "doubts": ["Some of these results are doubtful; see the notes after them."], "sort": "scission of its S–H bond", "bader_charge_of_the_gas's_atoms_at_its_end_e": -1.09, "vibrations": "calculated", "notes_on_the_results": {"doubts": ["No barrier was found on the path to its product, so its rate is an upper limit."]}}, "other_reactions": [{"equation": "BuSH → C₄H₉* + S* + H*, in which further bonds part too", "doubts": ["Some of these results are doubtful; see the notes after them."], "notes_on_the_results": {"doubts": ["Bonds other than its own changed too, and the energies include that.", "A path with a saddle 0.62 eV lower was passed over, for its poorer product or its other stages.", "Its reaction energy is that of a lower form of the product, to which no way was calculated."]}}]}, "SiO₂": {"whole_molecule": {"held_by": "2 hydrogen bonds between its S and the face's H", "shortest_distances_Å": {"its S to the face's H": 2.17}, "bader_charge_of_the_bound_molecule_e": 0.09, "binding_energy_eV": {"r²SCAN+rVV10": -0.94, "rev-vdW-DF2": -0.9, "optB88-vdW": -1.14, "HSE06-D3(BJ)": -1.03, "ωB97M-V": -0.94, "spread": "0.24 eV (26%)"}, "vibrations": "calculated", "desorption": {"log10_prefactor_per_second_at_250_C": 17.4, "log10_rate_constant_per_second": {"r²SCAN+rVV10": [7.6, 9.5, 10.8], "rev-vdW-DF2": [8.1, 9.9, 11.1], "optB88-vdW": [5.2, 7.5, 9.1], "HSE06-D3(BJ)": [6.5, 8.6, 10.0], "ωB97M-V": [7.6, 9.5, 10.8], "spread": [2.9, 2.4, 2.0]}}}, "fastest_reaction_by_r²SCAN+rVV10_at_250_C": {"equation": "OH* + BuSH → SBu* + H₂O", "sort": "condensation of its S–H with the face's O–H group", "lengths_at_its_top_Å": {"S–H, parting": 1.68, "Si–O, parting": 1.74, "H–O, forming": 1.16, "Si–S, forming": 2.47}, "desorption_barrier_of_the_by_product_eV": {"r²SCAN+rVV10": 0.2, "rev-vdW-DF2": 0.06, "optB88-vdW": 0.13, "HSE06-D3(BJ)": 0.06, "ωB97M-V": 0.17, "spread": "0.14 eV (70%)"}, "vibrations": "calculated", "log10_prefactor_per_second_at_250_C": 11.9}, "other_reactions": [{"equation": "BuSH → SBu* + H*, by S–H scission, opening one of the face's Si–O bonds", "notes_on_the_results": {"doubts": ["At 250 °C its product mostly falls back.", "A path with a saddle 0.12 eV lower was passed over, for its poorer product or its other stages."]}}]}}, "inhibitor_layers": {"W(110)": {"form": "a layer of C₄H₉S from BuSH, held by S–W bonds (BuSH → C₄H₉S* + ½ H₂)", "molecules_in_the_cell": 9, "molecules_per_nm2": 6.1, "height_Å": 8.1, "bonds_to_the_face": {"S–W": {"for_each_molecule": 2.9, "mean_Å": 2.48}}, "share_of_the_face_hidden_from_above": 0.99, "widest_opening_from_above_Å": 0.4, "widest_opening_with_one_missing_Å": 3.0, "energy_of_adding_the_first_eV": {"r²SCAN+rVV10": -2.84, "rev-vdW-DF2": -2.58, "optB88-vdW": -2.56, "spread": "0.28 eV (10%)"}, "loss_by_heat": {"equation": "C₄H₉S* → C₄H₉* + S*", "doubts": ["Some of these results are doubtful; see the notes after them."], "vibrations": "calculated and estimated", "notes_on_the_results": {"doubts": ["By r²SCAN+rVV10 at 250 °C its product mostly falls back, so its rate of crossing is an upper limit on its decomposing by this path.", "In C₄H₉S* → C₄H₉* + S* nothing was followed to the gas. Its products were reached by no joined path, and may still lie far above their lowest places. So the molecule may decompose nearly as fast as it crosses that top.", "Its reaction energy is that of a lower form of the product, to which no way was calculated.", "The layer is crowded, in that its weakest molecule gains 0.6 eV less than a lone one in r²SCAN+rVV10. Any one molecule's loss can relieve that, so a fast loss may only thin the layer."]}}, "loss_by_H₂O": {"equation": "C₄H₉S* + H₂O → BuSH + OH*", "doubts": ["Some of these results are doubtful; see the notes after them."], "note": "In r²SCAN+rVV10 its top is crossed far faster than this, and the rate is set by the escape of what leaves.", "vibrations": "calculated", "notes_on_the_results": {"doubts": ["This is of H₂O's binding. The face has rearranged under the bound molecule, in that 1 of its W–S bonds parted. The binding includes that, and no barrier to it was searched for.", "The layer is crowded, in that its weakest molecule gains 0.6 eV less than a lone one in r²SCAN+rVV10. Any one molecule's loss can relieve that, so a fast loss may only thin the layer."]}}}, "SiO₂": {"form": "a layer of C₄H₉S from BuSH, held by S–Si bonds, in place of some of the face's OH (BuSH + OH* → C₄H₉S* + H₂O)", "molecules_in_the_cell": 5, "molecules_per_nm2": 3.4, "height_Å": 3.5, "bonds_to_the_face": {"S–Si": {"for_each_molecule": 1.0, "mean_Å": 2.11}}, "share_of_the_face_hidden_from_above": 0.94, "widest_opening_from_above_Å": 1.6, "widest_opening_with_one_missing_Å": 2.4, "face's_protons_left_in_the_cell": {"O–H": 1}, "energy_of_adding_the_first_eV": {"r²SCAN+rVV10": 0.24, "rev-vdW-DF2": 0.19, "optB88-vdW": 0.06, "HSE06-D3(BJ)": 0.06, "ωB97M-V": 0.2, "spread": "0.18 eV (75%)"}, "notes_on_the_results": {"doubts": ["By r²SCAN+rVV10 this form wouldn't be taken up in 100 s at 100 Pa and then stay for a second, between 100 and 300 °C, so the layer may not form.", "At 200 °C, with the inhibitor at 100 Pa and what it gives off at 0.1 Pa, this layer's free energy is about 1.7 eV a cell above that of the clean face, by r²SCAN+rVV10 and a lone molecule's thermal terms. So it would fill only with more of the inhibitor, or less of that gas."]}}}, "precursor_on_a_full_layer": {"W(110)": {"note": "These take the layer as given, though r²SCAN+rVV10 doesn't show it to stay at 150 or 250 or 350 °C.", "cell": "1.48 nm², with 210 atoms in the slab and its layer, 2×2 k-points and a cutoff of 540 eV", "not_searched": ["The clean face's reaction HfCp(OMe)₃ → Hf(OMe)₃* + C₅H₅* wasn't searched here."], "whole_molecule": {"held_by": "no bond or hydrogen bond, going by distances", "shortest_distances_Å": {"its O to an inhibitor's H": 2.62}, "height_of_its_Hf_above_the_undisturbed_layer's_highest_heavy_atom_Å": 3.6, "bader_charge_of_the_bound_molecule_e": 0.0, "binding_energy_eV": {"r²SCAN+rVV10": -0.45, "rev-vdW-DF2": -0.38, "optB88-vdW": -0.59, "spread": "0.21 eV (47%)"}, "vibrations": "estimated", "desorption": {"log10_rate_constant_per_second": {"r²SCAN+rVV10": ["at once", "at once", "at once"], "rev-vdW-DF2": ["at once", "at once", "at once"], "optB88-vdW": [12.6, "at once", "at once"]}}}}, "SiO₂": "It wasn't calculated, since this layer isn't shown to stay at any of these temperatures, by any of the methods."}, "precursor_on_a_layer_with_one_molecule_missing": {"W(110)": {"note": "These take the layer as given, though r²SCAN+rVV10 doesn't show it to stay at 150 or 250 or 350 °C.", "cell": "1.48 nm², with 196 atoms in the slab and its layer, 2×2 k-points and a cutoff of 540 eV", "not_searched": ["The clean face's reaction HfCp(OMe)₃ → Hf(OMe)₃* + C₅H₅* wasn't searched here."], "whole_molecule": {"held_by": "no bond or hydrogen bond, going by distances", "shortest_distances_Å": {"its O to an inhibitor's H": 2.34}, "height_of_its_Hf_above_the_undisturbed_layer's_highest_heavy_atom_Å": 2.0, "bader_charge_of_the_bound_molecule_e": 0.0, "binding_energy_eV": {"r²SCAN+rVV10": -0.73, "rev-vdW-DF2": -0.64, "optB88-vdW": -0.96, "spread": "0.32 eV (44%)"}, "vibrations": "estimated", "desorption": {"log10_prefactor_per_second_at_250_C": 18.3, "log10_rate_constant_per_second": {"r²SCAN+rVV10": [11.0, 12.4, "at once"], "rev-vdW-DF2": [12.1, "at once", "at once"], "optB88-vdW": [8.3, 10.2, 11.5], "spread": [3.8, null, null]}}}, "fastest_reaction_by_r²SCAN+rVV10_at_250_C": {"equation": "HfCp(OMe)₃ → C₈H₁₃HfO₃* + H*, by C–H scission", "doubts": ["Some of these results are doubtful; see the notes after them."], "sort": "scission of one of its C–H bonds", "lengths_at_its_top_Å": {"C–H, parting": 1.37}, "reaction_energy_eV": {"r²SCAN+rVV10": 0.3, "rev-vdW-DF2": 0.82, "optB88-vdW": 0.54, "spread": "0.52 eV (173%)"}, "vibrations": "estimated", "log10_prefactor_per_second_at_250_C": 5.8, "notes_on_the_results": {"doubts": ["By r²SCAN+rVV10 at 250 °C its H could return within a second, so its rate holds only if that H is carried off.", "Its saddle wasn't followed down to the reactants and the products.", "The search met a form of the layer that lies 0.20 eV below the one that it was given, and its energies count from that.", "The search moved inhibitors by up to 1.6 Å across the face, and the energies include that. No barrier to those moves was calculated, so the layer may block more than this shows."]}}, "notes_on_the_results": {"doubts": ["The search met a form of the layer that lies 0.20 eV below the one that it was given, and its energies count from that."]}}, "SiO₂": "It wasn't calculated, since this layer isn't shown to stay at any of these temperatures, by any of the methods."}, "comparison": {"about": "These are calculated steps on ideal slabs, and no forecast of whether or where a film grows, even where the methods agree. A rule that we built on such steps called 22 of 50 published cases of selective deposition rightly (44%), where always saying “no selectivity” gets 25. What follows comes from the same states as the rates above. The precursor's uptake is how often an empty site gains it for at least a second. Where the bound molecule stays that long, every collision is assumed to count, less any that a calculated saddle before that state turns back. Otherwise it's the collisions times the chance of its likeliest reaction that leaves its central atom there. It has a range where a product can fall back or carry that atom off, or where the whole molecule, if it ignored its neighbours, would fill most sites but leaves within a second, as the further step that uses that state up takes a second or no time. Where r²SCAN+rVV10 has a by-product leave within that second, its calculated exit is the further step, and gives no range. By our own criterion the inhibitor stays where a lone molecule takes the layer's form within 100 s at 100 Pa, and then can't return to the gas within a second. A form that loses an H to a metal, or an acidic one to a bare metallic nitride's N or a metal's adsorbed O (whose hop to the metal is assumed), stays instead unless it's over 0.2 eV uphill in free energy, with that H adsorbed or gone as H₂ at 0.1 Pa, and always where we lack the H's energy. The layer is then taken to be complete, unless heat removes one of its molecules, or takes one over the top of a scission on a metal (other than a β hydrogen's), within a second, which may only thin it, and the precursor then has no rate. Nor has it where a form that wouldn't last crosses such a top, or loses one of two fragments other than H, sooner than it returns to the gas. Otherwise, where no form stays the surface is taken to be clean, though a few molecules may still break there, and where only another form does, whose layer wasn't calculated, the precursor has no rate. A layer is full by our own cut-off on what a further molecule gains, and a missing molecule's site is as it was before the inhibitor came. Further bonds, cross-links and reactions of a molecule's leftover ligands are left out, and only a few sorts of loss were searched. A form that has given off a by-product is assumed not to return, though on a hydroxylated oxide it might, by taking a neighbouring OH's proton.", "the_inhibitor's_fate": {"W(110)": {"r²SCAN+rVV10": ["thins or decomposes", "thins or decomposes", "thins or decomposes"], "rev-vdW-DF2": ["thins or decomposes", "thins or decomposes", "thins or decomposes"], "optB88-vdW": ["thins or decomposes", "thins or decomposes", "thins or decomposes"]}, "SiO₂": {"r²SCAN+rVV10": ["reacts too slowly to stay", "reacts too slowly to stay", "reacts too slowly to stay"], "rev-vdW-DF2": ["reacts too slowly to stay", "reacts too slowly to stay", "reacts too slowly to stay"], "optB88-vdW": ["reacts too slowly to stay", "reacts too slowly to stay", "reacts too slowly to stay"], "HSE06-D3(BJ)": ["reacts too slowly to stay", "reacts too slowly to stay", "reacts too slowly to stay"], "ωB97M-V": ["reacts too slowly to stay", "reacts too slowly to stay", "reacts too slowly to stay"]}}, "log10_of_the_precursor's_uptake_on_W(110)_over_that_on_SiO₂": {"without the inhibitor": {"r²SCAN+rVV10": [0.0, 0.0, 0.6], "rev-vdW-DF2": [0.0, 0.3, 1.6], "optB88-vdW": [0.0, 0.0, 0.1], "spread": [0.0, 0.3, 1.5]}}, "at_250_C": {"without the inhibitor": "By r²SCAN+rVV10, on W(110) the precursor binds by 3.9 eV and stays, and is assumed to be taken up at every collision, which is an upper limit, as any barrier on its way in is left out. On SiO₂ the precursor is taken up by reacting (O–H* + HfCp(OMe)₃ → O–Hf(C₅H₅)(OMe)₂* + MeOH), at about 10^4 s⁻¹. Its calculated uptake is within tenfold on the two by all 3 methods. It's over 1 s⁻¹ on both by all 3 methods."}}, "run_times": {"about": "Measured hours of all the calculations that this pair draws on, most of which other records share. A card is a GPU.", "programs": ["dft", "dft", "PET-MAD-S 1.6.0", "simple-dftd3 1.7"], "r²SCAN+rVV10": {"core_hours": 2188.81, "card_hours": 0.21}, "rev-vdW-DF2": {"core_hours": 241.74}, "optB88-vdW": {"core_hours": 279.45}, "HSE06-D3(BJ)": {"core_hours": 0.34, "card_hours": 0.15}, "ωB97M-V": {"core_hours": 1.32, "card_hours": 0.28}, "searches, and other runs": {"core_hours": 728.36, "card_hours": 0.24}}}